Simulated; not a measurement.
{"series": "Zn adatoms on free-standing monolayers", "what_changes": "the monolayer", "about": "These values are gathered from the members' own records, and the series may have further members that aren't given here. A pair of members is compared in the methods that have both. The methods disagree on it if two put it in opposite orders, each by more than any stated margin, and it's otherwise too close to tell if one is within that margin. Signs are counted likewise. A percentage is null where the mean size is within the margin. Agreement between methods doesn't show that they're right.", "quantities": [{"quantity": "barrier for hopping, in the easiest direction, in eV", "methods_and_checks": ["Plane-wave PAW in the DFT code. Sites and paths were searched on a learned potential that was corrected to each member's first method, and were converged in every semilocal one, while any hybrid's values are single points. A barrier for hopping is the highest saddle on the lowest route that was found from the adatom's lowest site to a copy of it, less that site's energy. On flat faces, mostly of metals, r²SCAN+rVV10's barriers have a median error of 26% against 87 measurements, which misses our mark of 20%. Only 9 of them weren't on metals."], "members": [{"member": "graphene", "note": "Its own record lists a doubt.", "r²SCAN+rVV10": 0.006, "rev-vdW-DF2": 0.005, "PBEsol": 0.007}, {"member": "monolayer 1T-HfSe₂", "r²SCAN+rVV10": 0.048, "rev-vdW-DF2": 0.031, "PBEsol": 0.12, "HSE06": 0.004}, {"member": "monolayer 1T-HfS₂", "r²SCAN+rVV10": 0.041, "rev-vdW-DF2": 0.029, "PBEsol": 0.124}, {"member": "monolayer 1T-PtSe₂", "note": "Its own record lists a doubt.", "r²SCAN+rVV10": 0.109, "rev-vdW-DF2": 0.026, "PBEsol": 0.142}, {"member": "monolayer 1T-PtS₂", "r²SCAN+rVV10": 0.143, "rev-vdW-DF2": 0.039, "PBEsol": 0.182}, {"member": "monolayer 1T-SnS₂", "note": "Its own record lists a doubt.", "r²SCAN+rVV10": 1.06, "rev-vdW-DF2": 0.838, "PBEsol": 0.859, "HSE06": 1.066}, {"member": "monolayer 1T-ZrS₂", "note": "Its own record lists a doubt.", "r²SCAN+rVV10": 0.254, "rev-vdW-DF2": 0.052, "PBEsol": 0.507, "HSE06": 0.1}, {"member": "monolayer MoSe₂", "r²SCAN+rVV10": 0.024, "rev-vdW-DF2": 0.014, "PBEsol": 0.047, "HSE06": 0.006}, {"member": "monolayer MoS₂", "r²SCAN+rVV10": 0.019, "rev-vdW-DF2": 0.01, "PBEsol": 0.036, "HSE06": 0.0}, {"member": "monolayer MoTe₂", "r²SCAN+rVV10": 0.037, "rev-vdW-DF2": 0.019, "PBEsol": 0.069, "HSE06": 0.019}, {"member": "monolayer WSe₂", "r²SCAN+rVV10": 0.021, "rev-vdW-DF2": 0.013, "PBEsol": 0.039, "HSE06": 0.013}, {"member": "monolayer WS₂", "r²SCAN+rVV10": 0.015, "rev-vdW-DF2": 0.009, "PBEsol": 0.026, "HSE06": 0.002}, {"member": "monolayer h-BN", "note": "Its own record lists a doubt.", "r²SCAN+rVV10": 0.004, "rev-vdW-DF2": 0.002, "PBEsol": 0.006, "HSE06": 0.003}], "agreement": {"margin": 0.02, "all methods": {"on_each_member's_sign": {"agree": 5, "disagree": 0, "too_close_to_tell": 8}, "on_each_pair's_order": {"agree": 33, "disagree": 0, "too_close_to_tell": 45}}, "rev-vdW-DF2 against r²SCAN+rVV10": {"on_each_member's_sign": {"agree": 6, "disagree": 0, "too_close_to_tell": 7}, "on_each_pair's_order": {"agree": 36, "disagree": 0, "too_close_to_tell": 42}, "mean_difference": -0.0534, "mean_absolute_difference_as_percent_of_the_mean_size": 39.0, "mean_absolute_difference_in_changes_between_members_as_percent_of_their_mean_size": 35.2}, "PBEsol against r²SCAN+rVV10": {"on_each_member's_sign": {"agree": 9, "disagree": 0, "too_close_to_tell": 4}, "on_each_pair's_order": {"agree": 54, "disagree": 0, "too_close_to_tell": 24}, "mean_difference": 0.0295, "mean_absolute_difference_as_percent_of_the_mean_size": 44.1, "mean_absolute_difference_in_changes_between_members_as_percent_of_their_mean_size": 42.0}, "HSE06 against r²SCAN+rVV10": {"on_each_member's_sign": {"agree": 2, "disagree": 0, "too_close_to_tell": 7}, "on_each_pair's_order": {"agree": 15, "disagree": 0, "too_close_to_tell": 21}, "mean_difference": -0.0299, "mean_absolute_difference_as_percent_of_the_mean_size": 19.0, "mean_absolute_difference_in_changes_between_members_as_percent_of_their_mean_size": 15.9}}}, {"quantity": "adsorption energy, in eV"}]}